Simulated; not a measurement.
{"subject": "Diffusion of one Mo adatom on Cu(100) with Ir in a quarter of its top layer", "series": ["Adatoms on Cu(100) with Ir in a quarter of its top layer, in which the adatom changes", "Mo adatoms on Cu(100), with a solute in a quarter of its top layer, in which the solute changes"], "substrate": "The cell has Cu₇₆Ir₄ and one adatom, in 10.07 × 10.07 Å at 90°, and is 22.6 Å high. It was cut from the fcc crystal (a = 3.561 Å in r²SCAN+rVV10), with close-packed rows along x, and its lowest 32 atoms are held. The added element's arrangement is a chosen model, p(2×2), and wasn't compared with others, such as mixed, clustered or misfitted ones. The clean slab was relaxed in each semilocal method, also from one random shake, which found nothing lower by over 0.02 eV. No other reconstruction was tried, whatever the real face does.", "method": {"r²SCAN+rVV10": "Plane-wave PAW in the DFT code, with a cutoff of 570 eV (the middle of a smooth one), 3 × 3 k-points centred on Γ, Gaussian smearing of 0.15 eV extrapolated to zero, and a dipole correction. Spin is collinear, with a free moment. Each site and saddle is converged to 0.03 eV/Å on DFT's own forces, and each saddle's DFT curvature along its path is negative or nearly zero, unless a doubt says otherwise. Forces had an SCF tolerance of 1e-6 eV an atom, which is looser than the default. Each energy had the default, and the program's search for lower electronic states.", "PBEsol": "Converged in the same way at its own lattice constant (+0.1%), with a cutoff of 420 eV. r²SCAN+rVV10's points didn't give its barriers, so it had a search of its own, from those paths.", "RPBE": "Converged in the same way at its own lattice constant (+3.2%), with a cutoff of 420 eV. r²SCAN+rVV10's points didn't give its barriers, so it had a search of its own, from those paths.", "search": "The learned potential PET-MAD-S v1.6.0 and then PET-OMat-S v1.0.0, corrected to this case's 42 r²SCAN+rVV10 points, proposed the structures. From 9 unlike places it found 2 sites and traced 3 paths between sites, and 5 exchanges with one surface atom, of which DFT followed the lowest if it came within about 0.6 eV of the hops. Every energy here is DFT's, but which sites a saddle joins, and the stability of each point in other directions, rest on that corrected potential.", "left_out": "The energies have no zero-point or thermal part, and no spin–orbit coupling. The cell is neutral, and the surface has no defects but those named."}, "known_errors": ["No measurement on a strained, capped, alloyed or partly covered metal was compared. Against 87 measured barriers on flat faces, mostly of metals, r²SCAN+rVV10's median error is 26% (0.08 eV), more often too high than too low, which misses our mark of 20%. Between cases that share an adatom or a substrate and differ by over 0.1 eV, it has the right order in 169 of 186 pairs, with a mean error of 47% of the mean difference. The measurements have errors too, and those of different laboratories sometimes differ severalfold. On the 67 that all three have, the median errors are 25% in r²SCAN+rVV10, 26% in PBEsol and 19% in RPBE.", "Against 26 measured adsorption energies of metal atoms, nearly all on metals, r²SCAN+rVV10's median error is 26% (0.53 eV; always guessing the measured median gives 15%), and it binds too strongly in 21. That misses our mark of 10%.", "A harder search from other starts, begun on another potential, was made for 24 random cases of this sort. It changed none of 31 barriers by over 0.03 eV, and 2 more had a value in only one of the searches. Rearranged structures are only met by chance, and it met one over 0.1 eV below the usual search's lowest in 1 of those cases. In one its lowest site was 1.6 eV (20%) higher.", "In 15 random cases on flat metals, two more layers with a finer k-mesh and more vacuum changed barriers by a mean of 0.01 eV (2% of their mean size) and at most 0.03 eV, and adsorption energies by a mean of 0.04 eV (1% or less of their mean size) and at most 0.14 eV. In 1 case the larger cell gave no barrier. In one more the two cells' lowest sites were unlike structures, 2.8 eV apart.", "In 11 random cases on flat metals, a wider cell changed barriers by a mean of 0.01 eV (3% of their mean size) and at most 0.07 eV, and adsorption energies by a mean of 0.04 eV (1% of their mean size) and at most 0.11 eV. In one more the two cells' lowest sites were unlike structures, 1.1 eV apart."], "meanings": "An adsorption energy is from the clean slab and the free atom, and is negative where the atom binds. A barrier for hopping is the highest saddle on the lowest route that was found from the adatom's lowest site to a copy of it, less that site's energy. A structure counts as rearranged, and not as a site, if an atom of the slab has left its place, or if the adatom lies over 2 Å below where it would touch the slab from above (by covalent radii).", "doubts": ["Some of these results are doubtful; see the notes after them."], "energies_eV": {"barrier for hopping, in the easiest direction": {"r²SCAN+rVV10": 0.927, "PBEsol": 0.949, "RPBE": 0.969}, "adsorption energy": {"r²SCAN+rVV10": -3.719, "PBEsol": -4.592, "RPBE": -3.406}, "energy after an exchange, from the adatom's lowest site": {"r²SCAN+rVV10": -0.973}, "adsorption energy in the rearranged structure": {"r²SCAN+rVV10": -5.096}}, "not_found": ["The barrier for exchange with a surface atom isn't given in r²SCAN+rVV10, as r²SCAN+rVV10's lowest route slides a whole endless row of the surface, which only so small a cell allows. That route's top lies 0.44 eV above the site.", "The barrier for exchange with a surface atom isn't given in PBEsol, as PBEsol's lowest route slides a whole endless row of the surface, which only so small a cell allows. That route's top lies 0.44 eV above the site.", "The barrier for exchange with a surface atom isn't given in RPBE, as RPBE's lowest route slides a whole endless row of the surface, which only so small a cell allows. That route's top lies 0.26 eV above the site."], "agreement_between_methods": ["The barrier for hopping spans 0.042 eV among these 3 methods, or 4% of their mean size.", "The adsorption energy spans 1.186 eV among these 3 methods, or 30% of their mean size.", "They agree on the sign of each energy that more than one of them gives."], "rates_per_second": {"about": "At 25, 100, 250 and 400 °C, for crossing one copy of that saddle from the site that its barrier counts from, by transition-state theory with no tunnelling or recrossing. Every method takes r²SCAN+rVV10's prefactors, which treat the adatom alone, on a held slab, as a quantum harmonic oscillator. The prefactors haven't been checked against measurements, and an error of 0.1 eV in a barrier changes a rate 49-fold at 25 °C and 5.6-fold at 400 °C.", "hopping, in the easiest direction": {"prefactor": "1.2e13, 1.2e13, 1.2e13, 1.2e13 (from vibrations of 3.0, 3.2 and 5.3 THz at the site, and 0.9 and 4.8 THz across the saddle)", "r²SCAN+rVV10": "2.6e-3, 3.6e0, 1.4e4, 1.4e6", "PBEsol": "1.1e-3, 1.8e0, 8.6e3, 9.4e5", "RPBE": "5.1e-4, 9.9e-1, 5.5e3, 6.6e5", "fastest_over_slowest": "5.1, 3.7, 2.5, 2.1"}}, "routes_in_r²SCAN+rVV10": {"barrier for hopping, in the easiest direction": "Routes of this height span the whole plane. On the corrected potential one of them has 3 moves, of 1.8, 1.8 and 2.3 Å, and advances by (0.0, -5.0) Å."}, "sites_and_saddles_in_r²SCAN+rVV10": {"lowest site": {"place": "0.2 Å from a fourfold hollow", "nearest_neighbours_A": "1 Ir at 2.31, 2 Cu at 2.55, 1 Cu at 2.63", "height_over_the_clean_slab's_outermost_atom_A": 1.74, "most_displaced_atom_of_the_slab": "Cu, by 0.10 Å", "adatom's_Bader_charge_e": 0.55, "adatom's_Hirshfeld_moment_muB": 2.64, "cell's_moment_muB": 3.04, "change_in_the_work_function_eV": -0.73, "atoms_around_the_adatom_A": "Mo 0.00 0.00 0.00; Ir 1.11 1.13 -1.68; Cu 1.16 -1.49 -1.71; Cu -1.50 1.15 -1.71; Cu -1.42 -1.42 -1.70; Cu -0.16 -0.15 -3.51; Cu 3.61 1.13 -1.75; Cu 1.12 3.62 -1.75"}, "saddle of the hop": {"energy_over_the_lowest_site_eV": 0.927, "nearest_neighbours_A": "1 Cu at 2.34, 1 Ir at 2.47", "height_over_the_clean_slab's_outermost_atom_A": 1.57, "most_displaced_atom_of_the_slab": "Cu, by 0.76 Å", "adatom's_Bader_charge_e": 0.6, "adatom's_Hirshfeld_moment_muB": 2.9, "cell's_moment_muB": 3.28, "change_in_the_work_function_eV": -0.53, "adatom's_rough_share_of_the_motion_along_the_path": 0.52, "atoms_around_the_adatom_A": "Mo 0.00 0.00 0.00; Cu -0.01 -0.31 -2.32; Ir -0.01 2.01 -1.43; Cu 2.39 -0.36 -1.58; Cu -2.41 -0.36 -1.58; Ir -0.01 -2.55 -1.44; Cu 2.51 2.17 -1.50; Cu -2.53 2.18 -1.50; Cu 1.36 1.08 -3.48; Cu -1.39 1.08 -3.48; Cu 2.50 -2.87 -1.50; Cu -2.52 -2.87 -1.50; Cu 1.36 -1.71 -3.48; Cu -1.38 -1.71 -3.48"}, "saddle of the exchange, whose barrier isn't given": {"nearest_neighbours_A": "1 Ir at 2.32, 1 Cu at 2.41, 1 Cu at 2.47", "height_over_the_clean_slab's_outermost_atom_A": 1.38, "most_displaced_atom_of_the_slab": "Cu, by 2.34 Å, with its neighbours 1 Cu at 2.35, 1 Ir at 2.39, 1 Mo at 2.41 Å", "adatom's_Bader_charge_e": 0.59, "adatom's_Hirshfeld_moment_muB": 2.26, "cell's_moment_muB": 2.8, "change_in_the_work_function_eV": -0.35, "adatom's_rough_share_of_the_motion_along_the_path": 0.35, "atoms_around_the_adatom_A": "Mo 0.00 0.00 0.00; Ir 1.35 1.33 -1.33; Cu 0.12 -2.40 0.17; Cu -1.29 1.56 -1.41; Cu 2.18 -1.22 -1.06; Cu -2.30 -1.07 -1.02; Cu 0.03 0.11 -3.10; Cu 0.09 -2.35 -3.12; Cu -1.22 -3.55 -1.39; Cu -2.45 0.14 -3.21; Cu 2.58 0.09 -3.18; Cu 0.06 2.67 -3.17; Ir -3.73 1.24 -1.39; Ir 1.37 -3.69 -1.41"}, "end of the exchange": {"energy_over_the_lowest_site_eV": -0.973, "nearest_neighbours_A": "1 Ir at 2.40, 1 Ir at 2.50, 1 Cu at 2.56, 1 Cu at 2.60, 1 Cu at 2.61, 1 Cu at 2.62, 2 Cu at 2.67, 1 Cu at 2.72", "height_over_the_clean_slab's_outermost_atom_A": 0.16, "most_displaced_atom_of_the_slab": "Cu, by 2.65 Å, with its neighbours 1 Cu at 2.41, 1 Cu at 2.45, 1 Ir at 2.49, 1 Mo at 2.56 Å", "place": "in the place of the atom that it pushed out", "adatom's_Bader_charge_e": 0.78, "adatom's_Hirshfeld_moment_muB": 1.13, "cell's_moment_muB": 1.45, "change_in_the_work_function_eV": -0.28, "atoms_around_the_adatom_A": "Mo 0.00 0.00 0.00; Ir 0.08 2.40 -0.12; Ir 0.06 -2.50 -0.09; Cu -1.42 -1.41 1.59; Cu 2.59 -0.12 -0.20; Cu -1.24 1.16 -1.98; Cu -2.61 -0.14 -0.13; Cu 1.33 1.17 -1.99; Cu -1.24 -1.33 -1.96; Cu 1.32 -1.32 -1.98; Cu -2.45 2.37 -0.14; Cu 2.61 2.39 -0.15; Cu 2.58 -2.62 -0.15; Cu -2.49 -2.71 -0.14; Cu 0.05 -0.08 -3.75"}, "other site 1": {"energy_over_the_lowest_site_eV": 0.879, "nearest_neighbours_A": "1 Cu at 2.34, 2 Ir at 2.53, 2 Cu at 2.80", "height_over_the_clean_slab's_outermost_atom_A": 1.46, "most_displaced_atom_of_the_slab": "Cu, by 0.89 Å", "adatom's_Bader_charge_e": 0.65, "adatom's_Hirshfeld_moment_muB": 2.32, "cell's_moment_muB": 2.73, "change_in_the_work_function_eV": -0.48, "atoms_around_the_adatom_A": "Mo 0.00 0.00 0.00; Cu 0.00 0.00 -2.34; Ir 2.18 0.00 -1.27; Ir -2.18 0.00 -1.27; Cu 0.00 2.38 -1.48; Cu 0.00 -2.38 -1.48; Cu 2.52 2.51 -1.37; Cu 2.52 -2.51 -1.37; Cu -2.53 2.51 -1.37; Cu -2.53 -2.51 -1.37; Cu 1.42 1.40 -3.38; Cu 1.42 -1.40 -3.38; Cu -1.43 1.40 -3.38; Cu -1.43 -1.40 -3.38"}, "rearranged structure": {"energy_over_the_lowest_site_eV": -1.377, "nearest_neighbours_A": "2 Ir at 2.45, 1 Cu at 2.56, 2 Cu at 2.57, 1 Cu at 2.68, 1 Cu at 2.82, 1 Cu at 2.83", "height_over_the_clean_slab's_outermost_atom_A": 0.32, "most_displaced_atom_of_the_slab": "Cu, by 2.47 Å, with its neighbours 1 Cu at 2.42, 1 Cu at 2.48, 2 Cu at 2.50, 1 Cu at 2.51, 1 Cu at 2.52, 1 Cu at 2.54, 1 Cu at 2.61, 1 Cu at 2.74 Å", "adatom's_Bader_charge_e": 0.82, "adatom's_Hirshfeld_moment_muB": 1.23, "cell's_moment_muB": 1.46, "change_in_the_work_function_eV": -0.24, "atoms_around_the_adatom_A": "Mo 0.00 0.00 0.00; Ir 2.20 1.03 -0.28; Ir -2.21 1.03 -0.24; Cu -0.01 2.56 -0.05; Cu 1.23 -0.28 -2.24; Cu -1.26 -0.28 -2.22; Cu 0.00 -2.68 0.00; Cu 2.37 -1.51 -0.27; Cu -2.35 -1.54 -0.26; Cu 1.22 2.29 -2.20; Cu -1.25 2.29 -2.20; Cu 1.23 -2.75 -2.17; Cu -1.25 -2.75 -2.17; Cu -3.72 -0.19 1.21; Cu -0.02 1.02 -3.95"}}, "in_the_other_searches": {"PBEsol": {"lowest site": {"place": "0.2 Å from a fourfold hollow", "nearest_neighbours_A": "1 Ir at 2.26, 2 Cu at 2.47, 1 Cu at 2.54", "size_of_the_adatom's_moment_muB": 1.55}, "saddle of the easiest hop": {"nearest_neighbours_A": "1 Cu at 2.30, 1 Ir at 2.38, 1 Cu at 2.46", "size_of_the_adatom's_moment_muB": 1.28}}, "RPBE": {"lowest site": {"place": "0.3 Å from a fourfold hollow", "nearest_neighbours_A": "1 Ir at 2.29, 2 Cu at 2.56, 1 Cu at 2.66", "size_of_the_adatom's_moment_muB": 2.11}, "saddle of the easiest hop": {"nearest_neighbours_A": "1 Cu at 2.37, 1 Ir at 2.39, 1 Cu at 2.58", "size_of_the_adatom's_moment_muB": 2.0}}}, "clean_surface": {"work_function_eV": {"r²SCAN+rVV10": 5.06, "PBEsol": 5.09, "RPBE": 4.75}, "top_layer's_d_band_centre_from_the_Fermi_level_eV": {"r²SCAN+rVV10": {"Cu": -2.37, "Ir": -1.64}}}, "free_atom": {"moment_muB": {"r²SCAN+rVV10": 6.0, "PBEsol": 6.0, "RPBE": 6.0}}, "notes_on_the_results": {"doubts": ["r²SCAN+rVV10 converged on a lower saddle than the one given, which the search's last paths don't include, so it may have missed a lower route.", "The search met a structure in which the atom has gone beneath the surface, or displaced or reacted with its atoms, and which is 1.38 eV lower in r²SCAN+rVV10, 1.55 eV lower in PBEsol and 1.38 eV lower in RPBE. So any barriers are those of a metastable adatom, and the barrier to that structure, which wasn't calculated, may be lower.", "The methods give the adatom unlike spins at its lowest site, with 2.6 μB in r²SCAN+rVV10, 1.6 μB in PBEsol and 2.1 μB in RPBE."]}, "run_times": ["r²SCAN+rVV10 relaxation of a bulk metal in the DFT code (1 atoms): 8 s on 8 vCPUs (AMD EPYC).", "r²SCAN+rVV10 relaxation of a clean slab (80 atoms): 699 s on 16 vCPUs (AMD EPYC).", "search for sites and paths on the learned potential PET-MAD-S v1.6.0 (81 atoms): 674 s on 8 vCPUs (Intel Xeon).", "r²SCAN+rVV10 single points that steer the search in the DFT code, 11 runs (81 atoms): 182 to 932 s each on 16 vCPUs (AMD EPYC, AMD EPYC 9755, Intel Xeon, Intel Xeon 6975P-C).", "search for sites and paths on the learned potential PET-OMat-S v1.0.0, corrected to the DFT points so far, 18 runs (81 atoms): 323 to 546 s each on 8 vCPUs (AMD EPYC, Intel Xeon).", "r²SCAN+rVV10 points that settle a minimum, and its search for lower states, in the DFT code, 4 runs (81 atoms): 689 to 2,345 s each on 16 vCPUs (AMD EPYC 9R45, Intel Xeon).", "r²SCAN+rVV10 points that settle a saddle, and its search for lower states, in the DFT code, 3 runs (81 atoms): 934 to 2,229 s each on 16 vCPUs (AMD EPYC, Intel Xeon).", "r²SCAN+rVV10 single point of a clean slab, with the search for lower states, in the DFT code (80 atoms): 666 s on 16 vCPUs (AMD EPYC).", "r²SCAN+rVV10 states of a free atom in the DFT code (1 atoms): 34 s on 8 vCPUs (AMD EPYC).", "r²SCAN+rVV10 single points for the adatom's vibrations in the DFT code, 2 runs (81 atoms): 1,883 to 2,589 s each on 16 vCPUs (Intel Xeon).", "PBEsol relaxation of a bulk metal in the DFT code (1 atoms): 7 s on 8 vCPUs (AMD EPYC).", "PBEsol relaxation of a clean slab, 2 runs (80 atoms): 27 to 272 s each on 16 vCPUs (AMD EPYC, Intel Xeon).", "PBEsol single point of a clean slab, with the search for lower states, in the DFT code (80 atoms): 340 s on 16 vCPUs (Intel Xeon).", "PBEsol states of a free atom in the DFT code (1 atoms): 10 s on 8 vCPUs (AMD EPYC).", "PBEsol points that settle a minimum, and its search for lower states, in the DFT code, 4 runs (81 atoms): 386 to 1,684 s each on 16 vCPUs (AMD EPYC, Intel Xeon, Intel Xeon 6975P-C).", "PBEsol points that settle a saddle, and its search for lower states, in the DFT code, 3 runs (81 atoms): 460 to 1,764 s each on 16 vCPUs (Intel Xeon).", "PBEsol single points that steer the search in the DFT code, 8 runs (81 atoms): 97 to 278 s each on 16 vCPUs (AMD EPYC, Intel Xeon, Intel Xeon 6975P-C).", "PBEsol points that settle a saddle, and its search for lower states, in the DFT code (81 atoms): 37 s on one H100.", "RPBE relaxation of a bulk metal in the DFT code (1 atoms): 6 s on 8 vCPUs (AMD EPYC).", "RPBE relaxation of a clean slab, 2 runs (80 atoms): 21 to 402 s each on 16 vCPUs (AMD EPYC, Intel Xeon).", "RPBE single point of a clean slab, with the search for lower states, in the DFT code (80 atoms): 350 s on 16 vCPUs (AMD EPYC).", "RPBE states of a free atom in the DFT code (1 atoms): 9 s on 8 vCPUs (AMD EPYC).", "RPBE points that settle a minimum, and its search for lower states, in the DFT code, 4 runs (81 atoms): 379 to 1,556 s each on 16 vCPUs (AMD EPYC, Intel Xeon).", "RPBE points that settle a saddle, and its search for lower states, in the DFT code, 5 runs (81 atoms): 544 to 2,348 s each on 16 vCPUs (Intel Xeon, Intel Xeon 6975P-C).", "RPBE single points that steer the search in the DFT code, 8 runs (81 atoms): 140 to 511 s each on 16 vCPUs (AMD EPYC, AMD EPYC 9755, Intel Xeon, Intel Xeon 6975P-C)."]}